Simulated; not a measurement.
{"material": "amorphous SiO₂/largely crystalline HfO₂ with an oxide layer of 50% In and 50% Nb, at 10.9×10¹⁴ cations/cm²", "family": "thinner and thicker dipole layers between amorphous silica and largely crystalline hafnia", "design": {"dopant": "Nb", "codopant": "In", "share": 50, "cations": 12}, "added_cations_1e14_per_cm2": {"In": 5.44, "Nb": 5.44}, "method": "Learned potentials made this structure. NEP89 quenched the two films, and PET-MAD relaxed them, and then, with every mass set to 25 u, melted the middle of the stack at 5000 K, held it at 3200 K for 4.5 ps, cooled it to 1400 K in 9 ps and then to 100 K, and relaxed it. r²SCAN at 500 eV (PAW, Γ point, dipole correction) then relaxed it for up to 12 steps, towards 0.12 eV/Å. Atoms tagged 0 stayed where the potentials put them, and those tagged 2 moved as one body. The undoped stacks' and crystalline oxides' values were calculated beforehand in the DFT code, with the same PAW files. A threshold shift is the vacuum step of a blank, which is the same stack with a layer of HfO₂, less this stack's. The blank's layer has as many cations as this one. What HSE06 adds to the blank is taken from a blank with eight. No cell was tested for whether bonds still join the silica to the hafnia.", "check_against_measurements": "At this dose the method failed its check. With La, Al and Y, mean shifts from the blank were 0.37 V off, where predicting no shift gives 0.29, though the three came out in the measured order. From the stack with no layer, which wasn't the check's zero, they were 0.20 V off. The measured values were interpolated or scaled from other doses, and the other elements and quantities are unchecked at this one. No measured shift was compared for In. No measured shift was compared for Nb.", "limits": "There is no silicon channel, gate metal or fixed charge, and the layer was put at the interface by hand. The potentials have no explicit long-range electrostatics. PET-MAD's energies favour large dipoles more than r²SCAN's do, so it probably exaggerates differences between layers. The slab's free faces can set its gap. The melt's height is fixed by an assumed volume for each oxide, which the added thickness mostly repeats.", "note": "This is one small glass. Its step scatters from glass to glass by 0.6 to 1.2 V, depending on the layer, so only the mean of many is a prediction. A state's shares are as the DFT code divides it among the atoms, and another division would give other shares.", "zero_of_the_shifts": "The blank only adds HfO₂ to HfO₂, which should shift nothing, yet its vacuum step lies 0.41 ± 0.05 V from that of the stack with no layer, for an unknown cause. So the zero of these shifts is unsure by about that much, and those from the blank were mostly more negative than the measured ones. This layer's mean shift is negative from the blank and positive from the stack with no layer, so the calculation doesn't show which way it moves a threshold.", "threshold_shift_of_all_cells_V": {"mean": -0.185, "standard_error": 0.071, "cells": 127, "mean_from_the_stack_with_no_layer": 0.226}, "left_out_of_the_mean_because": "the gap was under 0.2 eV", "r2SCAN": {"vacuum_step_hafnia_less_silica_eV": -0.077, "slab_gap_eV": 0.015, "highest_filled_state_shares": {"O": 0.44, "Si": 0.03, "Hf": 0.0, "In": 0.53, "Nb": 0.0}, "lowest_empty_state_shares": {"O": 0.94, "Si": 0.0, "Hf": 0.02, "In": 0.03, "Nb": 0.01}, "threshold_shift_V": -1.727, "largest_force_left_eV_per_angstrom": 0.068, "dopants": {"In": {"effective_coordination_number": 4.08, "oxygen_bond_angstrom": 2.127, "share_of_its_oxygens_on_Si": 0.27, "share_of_its_oxygens_on_Hf": 0.41}, "Nb": {"effective_coordination_number": 4.6, "oxygen_bond_angstrom": 1.908, "share_of_its_oxygens_on_Si": 0.17, "share_of_its_oxygens_on_Hf": 0.35}}, "Si_O_Si_bridges": 44, "oxygens_on_one_Si": 8, "O_O_bonds": 0}, "structure_from_the_learned_potentials": {"cell_angstrom": [10.5, 10.5, 31.0], "elements": "O O Si O O O O Si O O O Si O O O Si O Si Si O O O O O O O Si O Si Si O O O Si O O Si O Si O Si O O O O Si O O Si O Si O O O O Si O O Si O O Si Si O O Si Si O Si Si O O O O Hf O O O O O O O O O Hf Hf O Hf Hf O O Hf O Hf O O O Hf O Hf Hf O O O O O O Hf Hf O O O Hf Hf O O Hf O Hf O O Hf O O O Hf O O O O Hf Hf O Hf O O O Hf O O O O Hf Hf In O O In Nb Nb O In Nb O In Nb O O In O O O O O In O O O O O O O O O Nb Nb O O O O", "tags": "100010011000011001001011001001101010111110011001111100111000010011110011221211122212221211122112112121212221221112121211222212211112221121112121111111111111111111111111111111111111", "positions_angstrom": [[6.465, 9.25, 9.93], [10.329, 9.98, 5.545], [3.38, 1.358, 6.248], [6.757, 5.049, 8.442], [0.446, 9.113, 10.116], [6.169, 8.656, 5.745], [4.841, 9.188, 7.927], [4.288, 7.156, 10.906], [1.14, 9.922, 20.153], [3.032, 5.545, 5.32], [8.821, 7.913, 5.621], [7.364, 7.682, 6.288], [7.902, 3.769, 6.473], [8.672, 7.781, 10.306], [4.686, 0.708, 9.871], [0.332, 0.782, 6.363], [10.494, 8.426, 7.653], [4.866, 1.968, 8.75], [10.331, 9.633, 8.742], [9.469, 2.91, 8.469], [9.078, 4.378, 10.702], [4.723, 3.605, 9.069], [4.817, 6.145, 9.755], [6.351, 1.736, 8.204], [10.488, 4.592, 6.765], [1.016, 7.548, 5.354], [10.171, 3.54, 9.856], [3.54, 8.05, 5.982], [9.413, 3.357, 6.908], [1.707, 6.853, 12.459], [7.567, 0.44, 14.771], [0.295, 0.471, 7.967], [0.206, 2.329, 10.826], [10.304, 8.426, 6.023], [1.648, 5.722, 13.583], [1.853, 0.997, 5.928], [10.032, 8.156, 11.114], [2.918, 6.545, 11.458], [0.781, 9.581, 13.282], [0.332, 6.839, 11.562], [0.439, 1.925, 12.433], [9.912, 2.078, 6.041], [6.963, 6.157, 5.985], [6.448, 4.321, 10.934], [0.824, 4.54, 9.243], [3.625, 4.202, 6.086], [1.872, 6.428, 7.485], [3.98, 8.639, 10.315], [7.77, 8.622, 9.25], [5.397, 7.222, 12.046], [5.672, 4.784, 9.599], [1.258, 0.501, 12.641], [3.558, 1.579, 7.855], [3.666, 2.724, 5.396], [1.86, 8.378, 13.046], [4.934, 9.641, 9.487], [9.916, 9.118, 12.422], [4.324, 0.111, 5.781], [2.386, 6.914, 6.002], [5.187, 4.408, 6.453], [7.48, 7.823, 7.888], [6.738, 7.122, 12.935], [4.714, 9.126, 6.326], [2.556, 3.998, 7.31], [7.413, 8.537, 13.102], [7.842, 4.563, 11.76], [1.827, 4.191, 14.147], [1.319, 3.151, 12.996], [6.7, 4.818, 6.831], [1.29, 4.928, 7.721], [7.804, 6.084, 12.287], [8.718, 9.92, 8.916], [6.371, 5.794, 25.616], [1.121, 8.548, 23.855], [2.758, 3.428, 20.251], [1.112, 5.821, 23.664], [6.238, 6.523, 14.38], [10.062, 3.449, 18.286], [3.939, 1.802, 19.418], [4.624, 8.55, 23.843], [4.623, 0.575, 23.658], [6.371, 0.544, 25.611], [5.356, 9.298, 15.65], [2.868, 5.796, 25.61], [9.873, 9.668, 24.153], [8.119, 1.831, 25.248], [6.355, 4.728, 22.059], [8.12, 7.08, 25.245], [1.136, 0.82, 21.591], [4.647, 4.496, 19.855], [6.407, 9.991, 22.025], [4.621, 1.833, 25.242], [4.619, 3.299, 23.853], [4.641, 5.877, 21.473], [0.736, 0.962, 17.478], [9.87, 8.233, 25.68], [4.289, 7.059, 19.627], [4.633, 0.762, 21.484], [6.368, 8.236, 25.667], [3.925, 5.73, 18.018], [4.62, 7.085, 25.237], [8.97, 2.557, 15.953], [6.368, 2.986, 25.677], [6.182, 9.088, 18.195], [1.116, 3.296, 23.852], [9.868, 5.791, 25.616], [8.126, 8.545, 23.855], [9.96, 8.684, 20.188], [9.866, 4.415, 24.145], [9.867, 2.984, 25.673], [7.81, 7.04, 19.684], [8.101, 9.66, 20.16], [8.006, 5.948, 21.544], [2.867, 4.416, 24.145], [9.871, 9.946, 21.993], [2.874, 8.235, 25.667], [2.858, 8.621, 20.336], [9.874, 0.543, 25.624], [9.946, 3.366, 20.41], [2.929, 4.637, 21.963], [2.868, 2.985, 25.672], [2.874, 9.668, 24.142], [8.126, 0.57, 23.667], [4.622, 5.82, 23.66], [3.425, 1.594, 16.101], [1.119, 1.832, 25.244], [2.875, 0.544, 25.609], [1.997, 6.435, 17.438], [1.033, 4.694, 20.215], [6.229, 7.214, 21.641], [8.148, 0.731, 21.441], [6.37, 4.417, 24.147], [8.117, 3.292, 23.853], [1.117, 7.082, 25.244], [2.847, 9.905, 22.022], [1.016, 3.983, 15.478], [8.118, 5.82, 23.664], [1.074, 6.137, 21.566], [7.268, 3.811, 17.934], [2.978, 1.934, 21.788], [1.116, 0.573, 23.664], [9.817, 4.682, 22.083], [6.377, 9.668, 24.142], [6.384, 8.622, 20.196], [2.807, 0.825, 17.915], [9.9, 8.675, 18.222], [1.187, 7.432, 19.947], [5.845, 2.771, 18.986], [8.073, 2.209, 14.407], [9.581, 1.661, 17.71], [2.825, 9.29, 18.193], [7.631, 1.455, 9.923], [4.528, 2.963, 15.588], [5.832, 1.342, 17.333], [8.688, 9.169, 14.546], [6.614, 10.232, 16.837], [9.806, 1.959, 21.886], [8.343, 4.637, 20.044], [1.178, 8.268, 17.523], [3.44, 3.919, 14.355], [2.919, 7.157, 21.796], [6.164, 2.637, 14.733], [8.42, 0.259, 17.229], [4.179, 6.894, 16.373], [0.797, 4.772, 17.328], [9.393, 5.847, 17.288], [2.62, 4.13, 18.293], [9.561, 1.647, 13.232], [0.209, 9.524, 14.795], [8.892, 1.635, 19.561], [1.15, 2.164, 20.057], [6.305, 6.317, 17.527], [7.675, 8.369, 16.136], [9.752, 7.169, 21.587], [5.878, 7.484, 15.959], [7.909, 5.531, 18.269], [6.346, 1.772, 20.837], [7.919, 3.599, 13.018], [4.631, 9.707, 20.221], [4.807, 4.112, 16.97]]}, "structure_after_r2SCAN": {"cell_angstrom": [10.5, 10.5, 31.0], "elements": "O O Si O O O O Si O O O Si O O O Si O Si Si O O O O O O O Si O Si Si O O O Si O O Si O Si O Si O O O O Si O O Si O Si O O O O Si O O Si O O Si Si O O Si Si O Si Si O O O O Hf O O O O O O O O O Hf Hf O Hf Hf O O Hf O Hf O O O Hf O Hf Hf O O O O O O Hf Hf O O O Hf Hf O O Hf O Hf O O Hf O O O Hf O O O O Hf Hf O Hf O O O Hf O O O O Hf Hf In O O In Nb Nb O In Nb O In Nb O O In O O O O O In O O O O O O O O O Nb Nb O O O O", "tags": "100010011000011001001011001001101010111110011001111100111000010011110011221211122212221211122112112121212221221112121211222212211112221121112121111111111111111111111111111111111111", "positions_angstrom": [[6.464, 9.307, 9.902], [10.329, 9.98, 5.545], [3.38, 1.358, 6.248], [6.757, 5.049, 8.442], [0.422, 9.225, 10.15], [6.169, 8.656, 5.745], [4.841, 9.188, 7.927], [4.282, 7.191, 10.877], [0.83, 10.528, 19.911], [3.032, 5.545, 5.32], [8.821, 7.913, 5.621], [7.364, 7.682, 6.288], [7.902, 3.769, 6.473], [8.681, 7.868, 10.312], [4.694, 0.731, 9.866], [0.332, 0.782, 6.363], [10.494, 8.426, 7.653], [4.85, 1.98, 8.758], [10.331, 9.633, 8.742], [9.469, 2.91, 8.469], [9.033, 4.527, 10.568], [4.723, 3.605, 9.069], [4.707, 6.166, 9.683], [6.331, 1.748, 8.163], [10.488, 4.592, 6.765], [1.016, 7.548, 5.354], [10.148, 3.592, 9.864], [3.54, 8.05, 5.982], [9.413, 3.357, 6.908], [1.696, 6.958, 12.486], [7.341, 0.642, 14.717], [0.295, 0.471, 7.967], [0.046, 2.371, 10.876], [10.304, 8.426, 6.023], [1.456, 5.849, 13.591], [1.853, 0.997, 5.928], [10.028, 8.247, 11.145], [2.984, 6.604, 11.598], [0.744, 9.653, 13.351], [0.389, 6.948, 11.492], [0.235, 1.978, 12.519], [9.912, 2.078, 6.041], [6.963, 6.157, 5.985], [6.405, 4.486, 10.926], [0.839, 4.525, 9.243], [3.625, 4.202, 6.086], [1.872, 6.428, 7.485], [3.94, 8.672, 10.291], [7.757, 8.648, 9.236], [5.516, 7.312, 11.864], [5.622, 4.839, 9.568], [1.151, 0.608, 12.751], [3.558, 1.579, 7.855], [3.666, 2.724, 5.396], [1.843, 8.483, 13.084], [4.918, 9.66, 9.48], [9.908, 9.163, 12.48], [4.324, 0.111, 5.781], [2.386, 6.914, 6.002], [5.187, 4.408, 6.453], [7.48, 7.823, 7.888], [6.763, 7.279, 12.882], [4.714, 9.126, 6.326], [2.556, 3.998, 7.31], [7.418, 8.705, 13.031], [7.836, 4.746, 11.663], [1.602, 4.324, 14.17], [1.027, 3.265, 13.062], [6.7, 4.818, 6.831], [1.29, 4.928, 7.721], [7.86, 6.225, 12.289], [8.702, 9.953, 8.868], [6.05, 6.416, 25.428], [0.8, 9.17, 23.668], [2.459, 4.001, 20.128], [0.792, 6.442, 23.476], [6.16, 6.766, 14.31], [9.738, 3.992, 18.11], [3.598, 2.343, 19.269], [4.304, 9.172, 23.656], [4.303, 1.196, 23.471], [6.05, 1.166, 25.424], [5.135, 9.656, 15.38], [2.548, 6.417, 25.422], [9.553, 10.29, 23.965], [7.798, 2.452, 25.061], [6.039, 5.335, 21.858], [7.799, 7.701, 25.058], [0.807, 1.389, 21.414], [4.331, 5.027, 19.689], [6.088, 10.585, 21.828], [4.3, 2.454, 25.055], [4.299, 3.92, 23.666], [4.327, 6.466, 21.294], [0.281, 1.437, 17.305], [9.55, 8.854, 25.493], [3.901, 7.569, 19.41], [4.299, 1.309, 21.309], [6.048, 8.857, 25.48], [3.647, 6.259, 17.821], [4.3, 7.706, 25.05], [8.62, 2.976, 15.772], [6.048, 3.607, 25.489], [5.794, 9.561, 17.997], [0.796, 3.917, 23.665], [9.547, 6.412, 25.428], [7.806, 9.166, 23.668], [9.67, 9.258, 19.966], [9.545, 5.036, 23.958], [9.547, 3.605, 25.486], [7.492, 7.593, 19.464], [7.802, 10.231, 19.967], [7.691, 6.547, 21.359], [2.546, 5.038, 23.958], [9.576, 10.539, 21.774], [2.553, 8.856, 25.479], [2.532, 9.171, 20.095], [9.553, 1.164, 25.437], [9.639, 3.944, 20.241], [2.604, 5.249, 21.782], [2.547, 3.606, 25.485], [2.553, 10.289, 23.954], [7.806, 1.191, 23.48], [4.301, 6.441, 23.472], [3.057, 1.928, 16.07], [0.798, 2.453, 25.057], [2.554, 1.165, 25.422], [1.702, 6.997, 17.209], [0.74, 5.268, 20.017], [5.905, 7.81, 21.431], [7.825, 1.309, 21.267], [6.05, 5.038, 23.96], [7.796, 3.913, 23.665], [0.797, 7.703, 25.057], [2.516, 10.501, 21.8], [0.781, 4.227, 15.508], [7.797, 6.441, 23.476], [0.755, 6.727, 21.382], [7.003, 4.292, 17.766], [2.655, 2.539, 21.633], [0.795, 1.194, 23.476], [9.514, 5.29, 21.875], [6.056, 10.289, 23.954], [6.089, 9.216, 20.015], [2.28, 1.378, 17.932], [9.652, 9.213, 17.967], [0.849, 7.998, 19.774], [5.505, 3.308, 18.798], [7.769, 2.434, 14.278], [9.172, 2.215, 17.577], [2.464, 9.814, 17.968], [7.723, 1.48, 9.712], [4.307, 3.16, 15.596], [5.483, 1.838, 17.049], [8.535, 9.448, 14.562], [6.27, 10.677, 16.643], [9.501, 2.556, 21.714], [8.029, 5.207, 19.861], [0.888, 8.876, 17.041], [3.214, 4.06, 14.318], [2.605, 7.764, 21.605], [5.906, 2.878, 14.531], [8.0, 0.766, 17.209], [3.903, 7.266, 16.074], [0.467, 5.343, 17.169], [9.073, 6.394, 17.101], [2.293, 4.706, 18.13], [9.343, 1.591, 13.234], [0.157, 9.542, 14.884], [8.538, 2.234, 19.433], [0.854, 2.725, 19.852], [5.911, 6.748, 17.421], [7.404, 8.707, 16.109], [9.416, 7.775, 21.383], [5.628, 7.864, 15.765], [7.6, 6.057, 18.102], [6.008, 2.321, 20.629], [7.957, 3.713, 12.852], [4.309, 10.249, 20.03], [4.475, 4.435, 16.92]]}, "run_times": ["melt and quench of 2 cells with the learned potential PET-MAD, 64 runs (180 atoms): 2,372 to 5,645 s each on 4 vCPUs (AMD EPYC, Intel Xeon).", "r²SCAN relaxation, 128 runs (180 atoms): 135 to 1,018 s each on 16 vCPUs (AMD EPYC, Intel Xeon).", "HSE06 single point, 4 runs (180 atoms): 771 to 895 s each on 16 vCPUs (AMD EPYC)."]}